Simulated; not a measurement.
{"formula": "Sc6Co2Pd", "space_group": "Immm", "property": "electric field gradients and quadrupole couplings", "method": {"name": "r²SCAN", "program": "our DFT code", "known_error": "In our tests on 74 crystals, none a known magnet or with a U, 83 quadrupole couplings lay typically 10% from the measured ones, but small ones can be far off, and in four salts with nearly degenerate d orbitals Fe's Mössbauer splittings were mostly 1.6 to 3 times too large."}, "notes": ["The gradients are for atoms at rest. Vzz is the tensor's principal value of largest size. A coupling is the size of eQVzz/h, for the isotope's tabulated quadrupole moment Q (Stone, IAEA, INDC(NDS)-0833, 2021). A site's number counts its element's sites in the structure's order.", "The gradients are those of the magnetic state, whose order, uneven filling of the orbitals or slight distortion can give a site a gradient or an asymmetry that the structure's symmetry forbids. Where it makes a site's atoms differ, the largest is given. An NQR line leaves out the hyperfine field of that order, which would split it.", "The remaining notes are on the crystal's structure and ground state.", "r²SCAN puts the magnetic metals Cr, Fe and Co too low in energy beside many of their compounds, so one that has been made can seem unstable, most of all where that element is among its competing phases."], "caution": "Some of these results are doubtful; see the notes after them.", "structure": {"cell": {"a": 8.649, "b": 8.873, "c": 8.953}, "sites": [["Sc", "8l", 0, 0.1911, 0.1743], ["Sc", "8m", 0.3044, 0, 0.2487], ["Sc", "8n", 0.3178, 0.2713, 0], ["Co", "4e", 0.1567, 0, 0], ["Co", "4i", 0, 0, 0.3813], ["Pd", "2b", 0, 0.5, 0.5], ["Pd", "2d", 0.5, 0, 0.5]], "relaxed_in": "r²SCAN", "starting_structure": "a calculated one from the Alexandria database"}, "values": {"sites": {"Sc1": {"Vzz_1e21_V_per_m2": -1.18, "asymmetry": 0.23, "Vzz_axis": "at 19° to its shortest bond (to Co)", "isotope": "45Sc", "quadrupole_coupling_size_MHz": 6.27, "highest_NQR_line_MHz": 1.34}, "Sc2": {"Vzz_1e21_V_per_m2": 2.33, "asymmetry": 0.67, "Vzz_axis": "along b", "isotope": "45Sc", "quadrupole_coupling_size_MHz": 12.4, "highest_NQR_line_MHz": 2.53}, "Sc3": {"Vzz_1e21_V_per_m2": -3.39, "asymmetry": 0.25, "Vzz_axis": "towards a neighbouring Co", "isotope": "45Sc", "quadrupole_coupling_size_MHz": 18.0, "highest_NQR_line_MHz": 3.84}, "Co1": {"Vzz_1e21_V_per_m2": 4.38, "asymmetry": 0.29, "isotope": "59Co", "quadrupole_coupling_size_MHz": 44.5, "highest_NQR_line_MHz": 9.45}, "Co2": {"Vzz_1e21_V_per_m2": 6.33, "asymmetry": 0.59, "isotope": "59Co", "quadrupole_coupling_size_MHz": 64.3, "highest_NQR_line_MHz": 13.3}, "Pd1": {"Vzz_1e21_V_per_m2": 6.0, "asymmetry": 0.04, "isotope": "105Pd", "quadrupole_coupling_size_MHz": 95.7, "highest_NQR_line_MHz": 28.7}, "Pd2": {"Vzz_1e21_V_per_m2": -14.2, "asymmetry": 0.66, "isotope": "105Pd", "quadrupole_coupling_size_MHz": 226, "highest_NQR_line_MHz": 63.4}}}, "ground_state": {"method": "r²SCAN", "program": "our DFT code", "energy_above_hull_meV_per_atom": 39, "magnetic_order": "antiferromagnetic"}, "notes_on_the_results": {"notes": ["The gradient at Pd1 and Pd2 is what is left of large parts that cancel. In our repeats of gradients over 0.3 × 10²¹ V/m² that passed our other checks, our DFT code's and VASP's sizes differed by over a quarter at 3 of 36 sites of Pd and 12 of 55 of Pt.", "At Co1, Co2, Pd1 and Pd2, a coarser mesh of k-points may change the gradient by up to a quarter, or by 0.04 × 10²¹ V/m² where it is small.", "The remaining notes are on the crystal's structure and ground state.", "DFT often gives a metal weak moments that the real one lacks, so this one's may not be real."]}, "run_times": {"this_property": ["Our DFT code, r²SCAN single point with electric field gradients (36 atoms, 150 k-points, spin-polarised): 18 min on 32 vCPUs (AMD EPYC).", "Our DFT code, r²SCAN single point with electric field gradients (36 atoms, 96 k-points, spin-polarised): 37 min on 16 vCPUs (AMD EPYC).", "Together these used 19 vCPU-hours."]}}